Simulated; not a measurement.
{"formula": "MgCdCr4Se8", "space_group": "F-43m", "property": "electric field gradients and quadrupole couplings", "method": {"name": "r²SCAN", "program": "dft", "known_error": "In our tests on 74 crystals, none a known magnet or with a U, 83 quadrupole couplings lay typically 10% from the measured ones, but small ones can be far off, and in four salts with nearly degenerate d orbitals Fe's Mössbauer splittings were mostly 1.6 to 3 times too large."}, "notes": ["The gradients are for atoms at rest. Vzz is the tensor's principal value of largest size. A coupling is the size of eQVzz/h, for the isotope's tabulated quadrupole moment Q (Stone, IAEA, INDC(NDS)-0833, 2021). A site's number counts its element's sites in the structure's order.", "The gradients are those of the magnetic state, whose order, uneven filling of the orbitals or slight distortion can give a site a gradient or an asymmetry that the structure's symmetry forbids. Where it makes a site's atoms differ, the largest is given. An NQR line leaves out the hyperfine field of that order, which would split it.", "The remaining notes are on the crystal's structure and ground state.", "r²SCAN can choose the wrong magnetic order, or give one to a crystal that really has none."], "caution": "The crystal's structure or ground state is in some doubt; see the notes after the results.", "values": {"sites": {"Mg": {"Vzz_1e21_V_per_m2": 0.0}, "Cd": {"Vzz_1e21_V_per_m2": 0.0}, "Cr": {"Vzz_1e21_V_per_m2": -1.03, "asymmetry": 0.0, "Vzz_axis": "along ⟨111⟩", "isotope": "53Cr", "quadrupole_coupling_size_MHz": 3.73, "highest_NQR_line_MHz": 1.86}, "Se1": {"Vzz_1e21_V_per_m2": 5.56, "asymmetry": 0.0}, "Se2": {"Vzz_1e21_V_per_m2": -0.76, "asymmetry": 0.0}}}, "structure": {"cell": {"a": 10.765}, "sites": [["Mg", "4a", 0, 0, 0], ["Cd", "4c", 0.25, 0.25, 0.25], ["Cr", "16e", 0.6255, 0.6255, 0.6255], ["Se", "16e", 0.3897, 0.3897, 0.3897], ["Se", "16e", 0.8627, 0.8627, 0.8627]], "relaxed_in": "r²SCAN", "starting_structure": "a calculated one, made by putting other elements into a structure from the Materials Project or the Crystallography Open Database and relaxing it with the learned potential PET-OMat"}, "ground_state": {"method": "r²SCAN", "program": "dft", "energy_above_hull_meV_per_atom": 0, "magnetic_order": "ferromagnetic"}, "notes_on_the_results": {"notes": ["Among the atoms of Cr, Vzz lies along 4 different directions.", "By Löwdin's projections, Cr's d orbitals hold 4.68 electrons, and dxy + dx²−y² − (dxz + dyz)/2 − dz² is −0.01, with z along the axis of Vzz. These counts move charge from anions to cations, so they compare only between sites with like neighbours, and to about 0.03 electron. A positive imbalance makes Vzz more positive, but uneven p orbitals, which aren't counted, often outweigh it.", "The remaining notes are on the crystal's structure and ground state.", "Without a U, the gap in r²SCAN of a compound with moments on an open d shell can be several times too narrow."]}, "run_times": {"this_property": ["r²SCAN single point with electric field gradients (14 atoms, 128 k-points, spin-polarised): 93 s on 4 vCPUs (Intel Xeon).", "r²SCAN single point (14 atoms, 128 k-points, spin-polarised): 2.0 min on 4 vCPUs (Intel Xeon).", "Together these used 14 vCPU-minutes."]}}